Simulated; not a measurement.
{"formula": "AgSbO3", "space_group": "R-3", "property": "band gap under pressure", "method": {"name": "r²SCAN, from cells of slightly less and more volume with the shape and atoms relaxed, at 0 K", "program": "dft", "known_error": "In our tests of r²SCAN on nine mostly stiff crystals without moments, the gap's dE/d ln V was on average 1.0 eV from the measured one and its dE/dP 7 meV per GPa, though a soft crystal's error per GPa can be many times that."}, "notes": ["The slopes leave out spin–orbit coupling, which can change them.", "The remaining notes are on the crystal's structure and ground state.", "A real form can lie above another if it is made at high pressure or temperature. DFT can also misrank two forms, as r²SCAN puts rutile above anatase, and hcp Co above bcc.", "r²SCAN puts Cu's and Ag's filled d levels too high, so such a compound's gap is typically 0.8 to 1.5 eV too narrow, and can close."], "caution": "Some of these results are doubtful; see the notes after them.", "structure": {"cell": {"a": 5.341, "c": 16.773}, "sites": [["Ag", "6c", 0, 0, 0.1392], ["Sb", "6c", 0, 0, 0.3371], ["O", "18f", 0.0068, 0.3883, 0.9333]], "relaxed_in": "r²SCAN", "starting_structure": "a calculated one from the Materials Project"}, "values": {"gap_slope_with_pressure_meV_per_GPa": -10.4, "gap_slope_with_log_volume_eV": 1.03, "least_direct_gap_slope_with_log_volume_eV": 0.93, "hydrostatic_bulk_modulus_GPa": 98.8}, "ground_state": {"method": "r²SCAN", "program": "dft", "energy_above_hull_meV_per_atom": 19, "band_gap_eV": 0.67, "band_gap_with_spin_orbit_eV": 0.63, "magnetic_order": "none"}, "notes_on_the_results": {"notes": ["With 2% less and more volume (steps of 0.02 in ln V), and the shape and atoms relaxed, the pressure changes by +2.11 and −1.84 GPa, which is a bulk modulus of 98.8 GPa. Each 1% of volume changes a by 0.17% and c by 0.66%.", "The r²SCAN gap changes by −20 meV when squeezed and by +21 meV when stretched, so dE/d ln V is 1.03 eV and dE/dP is −10.4 meV per GPa.", "The least direct gap changes by −17 meV when squeezed and by +20 meV when stretched, so its dE/d ln V is 0.93 eV and its dE/dP is −9.4 meV per GPa.", "In this method a strain lowers the structure's energy, so it is mechanically unstable, and these results are for it with its symmetry kept.", "A slope of under 1 eV in the volume is within the method's error, so even its sign is unsure.", "The remaining notes are on the crystal's structure and ground state.", "The crystal lies 19 meV per atom above another structure of this formula, a measured one (COD 4336321) in space group Fd-3m."]}, "run_times": {"this_property": ["r²SCAN relaxation in a fixed cell, 5 runs (10 atoms, 320 k-points): from 6 s (1 step) to 14 s (5 steps) on 16 vCPUs (AMD EPYC), summing to 49 s.", "r²SCAN single point with band energies, 3 runs (10 atoms, 196 k-points, bands at 52 k-points): 13 to 15 s each on 4 vCPUs (AMD EPYC), summing to 42 s.", "Together these used 16 vCPU-minutes."]}}